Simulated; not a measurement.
{"material": "amorphous Hf₅₄La₄₆ oxide", "family": "optical oxide films and glasses", "design": {"base": "Hf", "second": "La", "second_percent": 46, "third": null, "third_percent": 0, "fourth": null, "fourth_percent": 0}, "nominal_atomic_percent": {"Hf": 19.49, "La": 16.61, "O": 63.9}, "method": "The learned potential PET-MAD-S 1.6 cooled 6 melts of about 97 atoms (starting temperature 4200 to 4500 K) at 96 to 280 K/ps, with its pressure corrected to DFT's, to 45% of their starting temperature, and then to 300 K in a few ps. r²SCAN+rVV10 then relaxed each glass's atoms and volume at 0 K. Springs kept the hot anions from pairing. So fast a quench leaves more disorder than a real glass has, and the composition may really crystallise or unmix. VASP then calculated the cells in r²SCAN+rVV10 at one k-point, without spin. A cell counts as relaxed if no force is over 0.15 eV/Å. A learned potential proposes how the ions follow a strain or a field, and directions in which it slides are pinned. That can leave one cell's modulus a fifth too high. The moduli are Voigt's averages, an upper bound. Neighbours are counted within 1.32 times the cation's usual distance to its three nearest anions, and their means are over the cations. The mean bond length averages each kind of bond's median. The formation energy is from the elements' crystals and molecules, whose runs had their own cutoff and k-meshes, with no correction. The electrons' responses are plain r²SCAN's. The spectrum is of independent electrons on a finer mesh, with the empty bands raised by HSE06's shift. Tauc's line is fitted where α is 30,000 to 200,000 per cm, and no gap is given where it ends well below the cells' lowest transitions. The index is at 633 nm, from ε∞ in a finite field, with that spectrum's dispersion.", "check_against_measurements": {"summary": "Against measurements on dense films and bulk glasses of oxides and oxynitrides, this method's mean error, and its root-mean-square error in a change, were: density 1% low and 5% (45 cases); Young's modulus 18% low and 21% (29 cases); index 1% high and 3% (34 cases); dielectric constant κ 3% low and 37% (76 cases); Tauc gap 13% low and 23% (31 cases, and 1 with no value). Over amorphous materials of all sorts, they were 1% high and 2% for 50 bond lengths, and 1% high and 13% for 53 coordination numbers. No formation energy or thermal conductivity was compared.", "properties": {"density": {"bar": "met", "least_change_taken_as_resolved": "12%"}, "Young's modulus": {"bar": "missed, with an error in a change of 21% (23% among films), against a bar of 11% and 64% for predicting no change", "least_change_taken_as_resolved": "26%"}, "refractive index": {"bar": "missed, with an error in a change of 4.1% among films, against a bar of 3.5% and 19% for predicting no change", "least_change_taken_as_resolved": "7%"}, "dielectric constant κ": {"bar": "missed, with an error in a change of 37% (45% among films), against a bar of 15% and 90% for predicting no change", "least_change_taken_as_resolved": "57%"}, "Tauc gap": {"bar": "missed, with an error in a change of 23%, against a bar of 9% and 39% for predicting no change", "least_change_taken_as_resolved": "26%"}, "mean bond length": {"bar": "missed, with an error in a change of 2.7% among films, against a bar of 2% and 22% for predicting no change", "least_change_taken_as_resolved": "4%"}, "mean coordination number": {"bar": "missed, with an error in a change of 13% (15% among films), against a bar of 10% and 69% for predicting no change", "least_change_taken_as_resolved": "17%"}}}, "known_limit": "In the comparison with measurements, five of nine films with much La or Zr had a calculated κ of 1.6 to 1.8 times the measured one, though two of LaLuO₃ had a third too little. So a rise in κ that comes from adding either may not be real.", "density_g_per_cm3": {"mean": 7.796, "standard_error": 0.042, "cells": 6}, "youngs_modulus_gpa": {"mean": 109.434, "standard_error": 2.521, "cells": 6}, "refractive_index": {"mean": 2.057, "standard_error": 0.004, "cells": 4}, "static_dielectric_constant": {"mean": 22.331, "standard_error": 1.034, "cells": 4}, "tauc_gap_ev": {"mean": 5.432, "standard_error": 0.031, "cells": 4}, "mean_coordination": {"mean": 6.533, "standard_error": 0.032, "cells": 6}, "mean_bond_length_angstrom": {"mean": 2.299, "standard_error": 0.002, "cells": 6}, "formation_energy_ev_per_atom": {"mean": -3.762, "standard_error": 0.008, "cells": 6}, "reuss_lower_bound_on_youngs_modulus_gpa": 94.095, "neighbours": {"Hf": {"O": {"number": 5.912, "median_distance_angstrom": 2.084}}, "La": {"O": {"number": 7.271, "median_distance_angstrom": 2.507}}, "O": {"Hf": {"number": 1.812, "median_distance_angstrom": 2.084}, "La": {"number": 1.876, "median_distance_angstrom": 2.507}}}, "spectrum": {"note": "Near and below the gap it includes the defect states that so fast a quench leaves.", "photon_energy_ev": [4.4, 4.9, 5.4, 5.9, 6.4, 6.9, 7.4, 7.9, 8.4], "epsilon_2": [0.0, 0.0, 0.027, 0.362, 1.418, 3.136, 4.553, 4.88, 5.001]}, "notes_on_the_results": {"remarks": ["1 of the 6 melts showed Bragg peaks at first, and ended amorphous only when cooled again, faster.", "HSE06's highest filled and lowest empty levels at Γ, which may be a defect's, lie 5.30, 5.28, 5.09, 5.37 eV apart in the cells. It puts the six levels on each side of the gap 1.12 eV further apart, on average, than r²SCAN does.", "Tauc's line is fitted to the cells' mean r²SCAN spectrum of independent electrons, raised by that much, where α is 30,000 to 200,000 cm⁻¹. α first reaches 10,000 cm⁻¹ at 5.60 eV and 100,000 cm⁻¹ at 6.20 eV.", "The cells' own indices are 2.054, 2.063, 2.048, 2.065, and those cells' mean density is 7.761 g/cm³."]}, "run_times": ["melt and quench on the learned potential PET-MAD-S 1.6 (with VASP's single points, to correct its pressure), 6 runs (97 atoms): 4,872 to 12,311 s each on 4 vCPUs (AMD EPYC, Intel Xeon).", "r²SCAN+rVV10 relaxation in VASP, 6 runs (97 atoms): 567 to 5,102 s each on 16 vCPUs (AMD EPYC, Intel Xeon).", "r²SCAN response to a field in VASP, 4 runs (97 atoms): 1,496 to 4,645 s each on 16 vCPUs (AMD EPYC, Intel Xeon).", "r²SCAN+rVV10 force constants in VASP, 4 runs (97 atoms): 1,140 to 1,672 s each on 16 vCPUs (AMD EPYC, Intel Xeon).", "r²SCAN+rVV10 elastic constants in VASP, 6 runs (97 atoms): 1,439 to 3,985 s each on 16 vCPUs (AMD EPYC, Intel Xeon).", "HSE06 levels in VASP, 4 runs (97 atoms): 322 to 660 s each on 16 vCPUs (AMD EPYC, Intel Xeon).", "r²SCAN optical spectrum in VASP, 4 runs (97 atoms): 1,257 to 1,383 s each on 16 vCPUs (AMD EPYC)."]}